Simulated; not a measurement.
{"film": "amorphous In–Ga–Zn oxide (In:Ga:Zn = 3:1:1)", "defect": "an oxygen vacancy", "method": "Plane-wave PAW DFT in VASP 6.6.1, with the potentials In_d, Ga_d_GW, Zn, O and H, at 450 eV, in a periodic amorphous cell of about 72 metal atoms, made self-consistent at the one k-point (¼, ¼, ¼). Each run begins with a rough one in PBEsol, which in a charged cell gives a BRMIX warning, as it starts from neutral atoms. Every run is a single point at a structure that r²SCAN relaxed in our DFT code, in a cell that a learned potential had quenched. A defect's structure is a minimum from a search about one site. It needn't be the lowest there, nor its charge the stable one. The cell has one defect for about 100 O, and a uniform background cancels any charge. Its O are matched to the perfect film's by the least movement, which also names any vacant site, and a distance from the defect is from the nearest of that site and its H. r²SCAN and LAK are meta-GGAs, and HSE06 is a screened hybrid. A quadrupole coupling, as NMR sees it, is C_Q = eQV_zz/h, where V_zz is the largest principal value in size of the electric field gradient at the nucleus, with the atoms at rest and no spin. η is that tensor's asymmetry, from 0 to 1, and near 1 the sign of C_Q means little. Q is 2.85783 for ²H, −25.58 for ¹⁷O, 772 for ¹¹⁵In, 107 for ⁷¹Ga and 122 for ⁶⁷Zn, in mb (Pyykkö, Mol. Phys. 116, 1328, 2018), the last good to 8%. The cores are frozen, so their polarisation is left out. The atoms described are any H, any hydroxyl's O, the nearest metal to any H on metal and, where electrons are trapped, the nearby metal or pair of metals whose spheres gain most s electrons in r²SCAN. Beside an H, those must also match the metals that hold the electrons in our DFT code. If that leaves no O or no metal, the most changed one is added, which is that within 4 Å whose 1s level the defect moves most, up or down. In, Ga and Zn count as bonded to O within 2.65, 2.35 and 2.5 Å, and to H within 2.45, 2.2 and 2.25, and H to O within 1.3.", "film's_making": "The film is modelled by 8 cubic, periodic and stoichiometric cells of 168 atoms, with no surface and no hydrogen of their own. A learned potential cooled each from a melt, at 10 K/ps from 1,900 to 700 K, at no pressure. r²SCAN relaxed the cells to zero pressure, though a cube keeps a shear stress of about 1 GPa, and aged them: it put a vacancy (neutral, and +2) or a proton at each O, or a hydride beside each metal atom, relaxed, undid that and relaxed again, and kept any form that was over 0.04 eV lower with no O–O or metal–metal bond. A wider search can still find lower ones. A sputtered or ALD film isn't made so, and its structure may differ.", "known_errors": "Against PySCF's r²SCAN with all electrons in 11 small molecules, the gradients at In, Ga and Zn were on average 10 to 12% too small with the usual potentials, and 2 to 4% with semicore ones, which free the next s and p shells. With either they were about 4% too small at O, and 3% too large at H. In four cells of amorphous InGaZnO₄, semicore potentials raised In's by 10%, Ga's by 9% and Zn's by 4%. No value here is corrected for that. In five defects' cells with the usual potentials, a cutoff of 600 eV or four k-points moved an element's in r²SCAN by under 1% on average. No larger cell was tried, and no second code has repeated a film.", "lab_check": "Against seven measured couplings of Zn, Ga and O in crystalline oxides and hydroxides, r²SCAN's median miss was 20%, which misses our bar of 15%, LAK's 20% and HSE06's 18%. r²SCAN's were 20 to 26% too small at three Ga, 43% at the one Zn, and up to 17% too large at three O. With semicore potentials, which we tried afterwards, its median miss was 18%. We found none at In or H, or in a film.", "series": "Quadrupole couplings: oxygen vacancies in amorphous In–Ga–Zn oxide (In:Ga:Zn = 3:1:1)", "cell": {"name": "cell 8, site 148", "atoms_with_no_defect": "In42 Ga14 Zn14 O98", "side_Å": 12.97, "film's_density_g/cm³": 6.27}, "charge": "0", "metals_about_the_vacant_site_in_the_perfect_film": "InGa2", "atoms_within_4_Å_of_the_defect_or_described_below,_by_their_numbers_in_this_cell,_xyz_in_Å": "the vacant site: 0.00 0.00 0.00; In 21: 0.91 -0.78 0.73; Ga 50: -1.18 1.15 0.78; Ga 55: -0.70 0.11 -2.15; O 166: -1.92 -0.85 -1.09; O 150: -1.27 1.86 -1.11; O 90: 2.74 0.16 0.21; O 161: 0.28 -2.76 0.00; O 114: 1.03 1.04 -2.40; O 84: -1.12 0.64 2.75; O 141: 0.17 -1.58 -2.61; O 116: 1.35 2.76 0.19; O 140: 1.67 -0.96 2.68; O 77: -3.12 0.73 1.01; In 39: -1.32 -2.77 -1.62; O 133: -1.23 2.94 1.40; In 30: 2.97 -0.13 -1.84; In 0: 0.43 3.16 -1.60; O 132: -1.57 -2.18 2.59; Zn 68: -1.11 -3.36 1.23; O 153: 2.94 -2.21 -1.25; In 4: -2.90 -0.63 2.58; O 91: -1.91 0.84 -3.37; In 36: 3.28 2.20 0.51", "about_this_form": ["In r²SCAN this form's highest filled level lies over the conduction edge or within 0.3 eV of it, so in a larger cell the band may take its electrons."], "nuclei": [{"nucleus": "¹⁷O of atom 153", "is": "the most changed O within 4 Å", "neighbours_(and_how_many_O_each_metal_has)": "In at 2.03 Å (5 O), In at 2.04 Å (5 O), In at 2.16 Å (6 O)", "from_the_defect_Å": 3.88, "in_the_perfect_film": "In at 2.09 Å (6 O), In at 2.10 Å (5 O), In at 2.29 Å (6 O), In at 2.29 Å (5 O)", "moved_from_there_Å": 0.24, "in_the_perfect_film_in_r²SCAN": {"C_Q_MHz": 3.09, "η": 0.58}, "C_Q_MHz": {"r²SCAN": 5.8, "LAK": 5.38, "HSE06": 6.11}, "η": {"r²SCAN": 0.11, "LAK": 0.15, "HSE06": 0.09}}, {"nucleus": "¹¹⁵In of atom 21", "is": "a metal with a share of the trapped electrons", "neighbours": "O at 2.10, 2.12 and 2.21 Å; nearest metal Ga at 2.85 Å", "from_the_defect_Å": 1.4, "in_the_perfect_film": "O at 2.07, 2.14, 2.15, 2.16 and 2.29 Å; nearest metal In at 3.19 Å", "moved_from_there_Å": 0.85, "s_electrons_gained_in_r²SCAN": 0.17, "in_the_perfect_film_in_r²SCAN": {"C_Q_MHz": -179, "η": 0.81}, "C_Q_MHz": {"r²SCAN": -187, "LAK": -195, "HSE06": -206}, "η": {"r²SCAN": 0.84, "LAK": 0.79, "HSE06": 0.77}}, {"nucleus": "⁷¹Ga of atom 50", "is": "a metal with a share of the trapped electrons", "neighbours": "O at 1.90, 1.99, 2.02 and 2.04 Å; nearest metal In at 2.85 Å", "from_the_defect_Å": 1.82, "in_the_perfect_film": "O at 1.85, 1.90, 1.97, 2.00 and 2.01 Å; nearest metal Zn at 2.90 Å", "moved_from_there_Å": 0.07, "s_electrons_gained_in_r²SCAN": 0.07, "in_the_perfect_film_in_r²SCAN": {"C_Q_MHz": 22.4, "η": 0.94}, "C_Q_MHz": {"r²SCAN": 14.7, "LAK": 15.5, "HSE06": 15.3}, "η": {"r²SCAN": 0.67, "LAK": 0.79, "HSE06": 0.7}}], "other_atoms_within_4_Å": {"columns": "the atom (and its neighbours), its distance from the defect in Å, C_Q in MHz in the perfect film in r²SCAN, the same here in r²SCAN, LAK and HSE06, and η here in r²SCAN", "rows": ["Ga 55 (5 O, was 6 O) 2.26 16.8 19.2 19.2 19.7 0.28", "O 166 (InGaZn) 2.37 4.68 -3.17 -3.07 3.26 0.92", "O 150 (InGa3) 2.52 3.33 2.46 2.32 2.46 0.99", "O 90 (In3) 2.76 4.42 4.21 3.86 4.53 0.55", "O 161 (In3Zn) 2.78 3.67 3.45 3.20 3.54 0.42", "O 114 (In2Ga2) 2.81 1.98 2.61 2.56 2.62 0.47", "O 84 (In2GaZn) 3.04 -2.35 -2.34 -2.22 -2.54 0.81", "O 141 (In2Ga, was In3Ga) 3.06 4.02 3.99 3.68 4.24 0.64", "O 116 (In3) 3.08 4.23 3.75 3.41 4.08 0.22", "O 140 (In3) 3.30 4.37 3.66 3.36 3.95 0.51", "O 77 (InGa2) 3.36 5.79 5.70 5.37 5.91 0.48", "In 39 (6 O) 3.47 156 123 121 128 0.57", "O 133 (In2GaZn) 3.48 2.93 3.16 2.99 3.31 0.68", "In 30 (6 O) 3.50 -240 -242 -240 -258 0.88", "In 0 (6 O) 3.57 183 170 168 180 0.66", "O 132 (In2Zn) 3.73 5.41 5.31 4.90 5.60 0.09", "Zn 68 (4 O) 3.75 20.4 20.3 20.7 20.8 0.52", "In 4 (5 O) 3.93 88 66 64 71 0.59", "O 91 (InGa2) 3.97 4.48 4.10 3.90 4.24 0.71", "In 36 (6 O) 3.98 187 -168 -167 -176 0.76"]}, "run_times": ["r²SCAN ground state, with core levels and field gradients, in VASP, 2 runs (167 to 168 atoms): 438 to 690 s each on 16 vCPUs (AMD EPYC, Intel Xeon).", "LAK ground state, with core levels and field gradients, in VASP (167 atoms): 540 s on 16 vCPUs (AMD EPYC).", "HSE06 ground state, with core levels and field gradients, in VASP (167 atoms): 3,318 s on 16 vCPUs (AMD EPYC)."]}